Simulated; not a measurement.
{"formula": "BaMg5", "space_group": "P6/mmm", "property": "Bader charges", "method": {"name": "r²SCAN, with Bader's analysis of the density", "program": "our DFT code", "known_error": "In our tests on over 100 crystals, our DFT code's and VASP's mean charges of an element differed by 0.01 e in the median, and by about 0.3 e at most, in perchlorates, where our DFT code's match a calculation with all the electrons."}, "notes": ["Sites are numbered by element in the order of the structure's list, and are given only where an element's atoms differ by 0.05 e or more.", "A Bader charge is not an oxidation state: in a salt it's usually smaller, and in an alloy it also counts how the atoms share the space.", "Our own script averages the atoms' charges, and gives any maximum of the density on a bond between two like atoms of a non-metal or metalloid to those atoms.", "Electrons between the atoms, as in an electride, count as an atom's unless the density has a maximum there."], "caution": "The crystal's structure or ground state is in some doubt; see the notes after the results.", "structure": {"cell": {"a": 6.32, "c": 5.068}, "sites": [["Ba", "1a", 0, 0, 0], ["Mg", "2c", "1/3", "2/3", 0], ["Mg", "3g", 0.5, 0, 0.5]], "relaxed_in": "r²SCAN", "starting_structure": "a calculated one from the Open Quantum Materials Database"}, "values": {"mean_charges_e": {"Ba": 1.05, "Mg": -0.21}, "charges_of_unlike_sites_e": {"Mg1": -0.74, "Mg2": 0.14}, "mean_basin_volumes_Å3": {"Ba": 33.1, "Mg": 28.4}}, "ground_state": {"method": "r²SCAN", "program": "our DFT code", "energy_above_hull_meV_per_atom": 7, "magnetic_order": "none"}, "notes_on_the_results": {"notes": ["The remaining notes are on the crystal's structure and ground state.", "Learned potentials relaxed some other structures of this formula and put them higher, and DFT didn't calculate them, so one may still be lower."]}, "run_times": {"this_property": ["Our DFT code, r²SCAN single point with Bader charges (6 atoms, 640 k-points): 16 s on 4 vCPUs (AMD EPYC)."]}}